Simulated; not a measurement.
{"series": "β-Hydride elimination from X in HfCp2X2, in the gas", "what_changes": "the ligand X", "about": "These values are gathered from the members' own records, and the series may have further members that aren't given here. A pair of members is compared in the methods that have both. The methods disagree on it if two put it in opposite orders, each by more than any stated margin, and it's otherwise too close to tell if one is within that margin. Signs are counted likewise. A percentage is null where the mean size is within the margin. Agreement between methods doesn't show that they're right.", "quantities": [{"quantity": "the reaction's enthalpy at 298 K, in kJ/mol", "methods_and_checks": ["Single points, in Gaussian bases, on PBE0-D3(BJ) structures, with shared vibrational and spin–orbit terms. CCSD(T) is in a triple-zeta basis, with MP2's correction to quadruple zeta. A member may never have been made. The check that follows covers only the members that are marked as within it. On 16 measured enthalpies of reductive elimination (of H2, CH4, SiH4 or a halogen, mostly from groups 13 and 14), ωB97M-V is off by a mean of 11 kJ/mol (3.7%), and passes the marks that were set beforehand."], "members": [{"member": "HfCp2(NMe2)2 (X = NMe2, dimethylamido)", "ωB97M-V": 150.6, "PBE0-D3(BJ)": 157.4, "r²SCAN-D4": 154.4, "ωB97M(2)": 152.9, "CCSD(T)": 152.8}, {"member": "HfCp2(OiPr)2 (X = OiPr, isopropoxo)", "ωB97M-V": 175.2, "PBE0-D3(BJ)": 173.9, "r²SCAN-D4": 175.6, "ωB97M(2)": 175.6}], "agreement": {"margin": 4.0, "all methods": {"on_each_member's_sign": {"agree": 2, "disagree": 0}, "on_each_pair's_order": {"agree": 1, "disagree": 0}}, "PBE0-D3(BJ) against ωB97M-V": {"on_each_member's_sign": {"agree": 2, "disagree": 0}, "on_each_pair's_order": {"agree": 1, "disagree": 0}, "mean_difference": 2.75, "mean_absolute_difference_as_percent_of_the_mean_size": 2.5, "mean_absolute_difference_in_changes_between_members_as_percent_of_their_mean_size": 32.9}, "r²SCAN-D4 against ωB97M-V": {"on_each_member's_sign": {"agree": 2, "disagree": 0}, "on_each_pair's_order": {"agree": 1, "disagree": 0}, "mean_difference": 2.1, "mean_absolute_difference_as_percent_of_the_mean_size": 1.3, "mean_absolute_difference_in_changes_between_members_as_percent_of_their_mean_size": 13.8}, "ωB97M(2) against ωB97M-V": {"on_each_member's_sign": {"agree": 2, "disagree": 0}, "on_each_pair's_order": {"agree": 1, "disagree": 0}, "mean_difference": 1.35, "mean_absolute_difference_as_percent_of_the_mean_size": 0.8, "mean_absolute_difference_in_changes_between_members_as_percent_of_their_mean_size": 7.7}}}, {"quantity": "the saddle point's enthalpy over the separate reactants at 298 K, in kJ/mol", "methods_and_checks": ["Single points, in Gaussian bases, on PBE0-D3(BJ) structures, with shared vibrational and spin–orbit terms. CCSD(T) is in a triple-zeta basis, with MP2's correction to quadruple zeta. A member may never have been made. The check that follows covers only the members that are marked as within it. A check on 9 measured activation energies (of β-hydride elimination from alkyls of B, Al and Ga, and of the decay of SiH4, Si2H6 and GeH4) missed its marks, as only 5 gave a saddle in PBE0. With ωB97M-V added for such saddles, 9 of the same cases give one, and ωB97M-V is off by a mean of 10 kJ/mol (6.3%), and most on Si2H6, whose saddle lies under its products. Its changes between like molecules are 83% off, and too few are clear for a verdict."], "members": [{"member": "HfCp2(NMe2)2 (X = NMe2, dimethylamido)", "ωB97M-V": 215.5, "PBE0-D3(BJ)": 212.1, "r²SCAN-D4": 210.7, "ωB97M(2)": 216.1, "CCSD(T)": 217.4}, {"member": "HfCp2(OiPr)2 (X = OiPr, isopropoxo)", "ωB97M-V": 210.6, "PBE0-D3(BJ)": 205.8, "r²SCAN-D4": 202.6, "ωB97M(2)": 209.8}], "agreement": {"margin": 4.0, "all methods": {"on_each_member's_sign": {"agree": 2, "disagree": 0}, "on_each_pair's_order": {"agree": 1, "disagree": 0}}, "PBE0-D3(BJ) against ωB97M-V": {"on_each_member's_sign": {"agree": 2, "disagree": 0}, "on_each_pair's_order": {"agree": 1, "disagree": 0}, "mean_difference": -4.1, "mean_absolute_difference_as_percent_of_the_mean_size": 1.9, "mean_absolute_difference_in_changes_between_members_as_percent_of_their_mean_size": 28.6}, "r²SCAN-D4 against ωB97M-V": {"on_each_member's_sign": {"agree": 2, "disagree": 0}, "on_each_pair's_order": {"agree": 1, "disagree": 0}, "mean_difference": -6.4, "mean_absolute_difference_as_percent_of_the_mean_size": 3.0, "mean_absolute_difference_in_changes_between_members_as_percent_of_their_mean_size": 65.3}, "ωB97M(2) against ωB97M-V": {"on_each_member's_sign": {"agree": 2, "disagree": 0}, "on_each_pair's_order": {"agree": 1, "disagree": 0}, "mean_difference": -0.1, "mean_absolute_difference_as_percent_of_the_mean_size": 0.3, "mean_absolute_difference_in_changes_between_members_as_percent_of_their_mean_size": 28.6}}}]}